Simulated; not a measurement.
{"formula": "SnGe7Te8", "space_group": "R3m", "property": "vacancy", "of": {"defect": "Ge vacancy", "site": ["Ge", "3a", 0, 0, 0.4979], "charge": 0}, "method": {"name": "r²SCAN+rVV10 supercell, relaxed in a fixed cell", "program": "dft", "known_error": "In 25 pure metals the vacancy's energy was 0.3 eV from the measured one on average and up to 1.1 eV off, and five vacancies other than O's in compounds with a gap were 0.2 to 1.1 eV too low; no alloy or metallic compound was checked, and of magnetic compounds only two oxides, whose O vacancies were 0.3 and 0.9 eV too high."}, "notes": ["It is in a supercell of 64 atoms that repeats every 12.1 Å.", "This functional tends to spread holes that may really be localised, with a distortion and a deep level, and no starting structure was made to localise a single one.", "Only the neutral defect was calculated, though in a crystal with a gap a charged one may cost less.", "An element's sites are numbered in the order in which the structure lists them.", "The values leave out spin–orbit coupling."], "caution": "Some of these results are doubtful; see the notes after them.", "values": {"formation_energy_with_its_atom_put_in_its_element_eV": -0.16, "the_same_with_no_atom_moved_eV": 0.02, "element_as": "Ge (space group Fd-3m)", "change_of_net_moment_muB": 0.0}, "structure": {"cell": {"a": 8.415, "c": 21.837}, "sites": [["Sn", "3a", 0, 0, 0], ["Ge", "3a", 0, 0, 0.4979], ["Ge", "9b", 0.1672, 0.8328, 0.3267], ["Ge", "9b", 0.1662, 0.8338, 0.8279], ["Te", "3a", 0, 0, 0.2611], ["Te", "3a", 0, 0, 0.7614], ["Te", "9b", 0.1619, 0.8381, 0.5923], ["Te", "9b", 0.1685, 0.8315, 0.0964]], "relaxed_in": "r²SCAN+rVV10", "starting_structure": "an ordered model of a disordered alloy, made by putting other elements into a structure from the Materials Project or the Crystallography Open Database and relaxing it with the learned potential PET-OMat"}, "ground_state": {"method": "r²SCAN+rVV10", "program": "dft", "energy_above_hull_meV_per_atom": 30, "magnetic_order": "none"}, "notes_on_the_results": {"notes": ["Of the sites that DFT relaxed, the cheapest is Ge1. Since its energy is below zero, the perfect crystal would give up some Ge to the element.", "Relaxing moves the nearest atoms: 6 Te by under 0.01 Å.", "The crystal's gap in r²SCAN+rVV10 is 0.37 eV, and the vacancy leaves 2.0 holes in the valence band or near it. Electrons or holes crowd the band of so small a cell, and an estimate of that, 0.42 eV, has been taken off the energy. Even so, the vacancy's energy can lie 0.5 eV from a lone one's.", "A learned potential (PET-OMat) gave DFT its first guesses, and found no other low minimum by pushing the atoms around this vacancy. 11 further starting structures for DFT had a new bond between two of the vacancy's anions. Those gave no clearly lower form. Also relaxed: Ge2, 0.06 eV higher (its largest move is Ge's 0.16 Å); Ge3, 0.08 eV higher (its largest move is Ge's 0.16 Å).", "The remaining notes are on the crystal's structure and ground state.", "In r²SCAN+rVV10, a gap as narrow as this crystal's is often half the real one, or less."]}, "run_times": {"this_property": ["The learned potential PET-OMat, relaxations of a supercell with a vacancy (63 atoms, 3 defect positions): 51 s on 16 vCPUs (AMD EPYC).", "r²SCAN+rVV10 relaxation in a fixed cell, 15 runs (2×2×2 k-mesh): from 38 s (63 atoms, 6 steps) to 1.9 min (63 atoms, 7 steps) on 16 vCPUs (AMD EPYC), summing to 21 min.", "r²SCAN+rVV10 single point, 34 runs (63 atoms): from 32 s (2×2×2 k-mesh) to 2.2 min (2×2×2 k-mesh, spin-polarised) on 16 vCPUs, summing to 44 min.", "r²SCAN+rVV10 single point, 2 runs (16 atoms): 11 s (32 k-points) and 19 s (108 k-points) on 4 vCPUs (AMD EPYC).", "Together these used 18 vCPU-hours.", "Its runs, timed or not, include those on the perfect crystal, but not any shared ones behind its element's energy."]}}